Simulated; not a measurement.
{"formula": "LaAuSb2", "space_group": "P4/nmm", "property": "electric field gradients and quadrupole couplings", "method": {"name": "r²SCAN+rVV10", "program": "dft", "known_error": "These runs use's own PAW data, which differ from the ground state's."}, "notes": ["The gradients are for atoms at rest. Vzz is the tensor's principal value of largest size. A coupling is the size of eQVzz/h, for the isotope's tabulated quadrupole moment Q (Stone, IAEA, INDC(NDS)-0833, 2021). A site's number counts its element's sites in the structure's order.", "Spin–orbit coupling is left out, which can move the gradients at and beside Au and Sb. In our tests it moved some heavy elements' by next to nothing, and Bi's in Bi₂Se₃ by over half."], "caution": "Some of these results are doubtful; see the notes after them.", "values": {"sites": {"La": {"Vzz_1e21_V_per_m2": null}, "Au": {"Vzz_1e21_V_per_m2": -3.48, "asymmetry": 0.0, "Vzz_axis": "along c", "isotope": "197Au", "quadrupole_coupling_size_MHz": 46.0, "highest_NQR_line_MHz": 23.0}, "Sb1": {"Vzz_1e21_V_per_m2": -43.5, "asymmetry": 0.0, "isotope": "121Sb", "quadrupole_coupling_size_MHz": 572, "highest_NQR_line_MHz": 172}, "Sb2": {"Vzz_1e21_V_per_m2": 12.2, "asymmetry": 0.0, "isotope": "121Sb", "quadrupole_coupling_size_MHz": 161, "highest_NQR_line_MHz": 48.2}}}, "structure": {"origin_choice": 2, "cell": {"a": 4.436, "c": 10.594}, "sites": [["La", "2c", 0.25, 0.25, 0.2545], ["Au", "2a", 0.75, 0.25, 0], ["Sb", "2b", 0.75, 0.25, 0.5], ["Sb", "2c", 0.25, 0.25, 0.8319]], "relaxed_in": "r²SCAN+rVV10", "starting_structure": "a measured one from the Crystallography Open Database"}, "ground_state": {"method": "r²SCAN+rVV10", "program": "dft", "energy_above_hull_meV_per_atom": 30, "magnetic_order": "none"}, "notes_on_the_results": {"notes": ["In 10²¹ V/m², Vzz comes out as +0.14 (asymmetry 0.00) at La. That isn't given as a value, since it changes much with the k-points.", "At Au, a coarser mesh of k-points changes the gradient by 6%.", "By Löwdin's projections in the DFT code, Au's d orbitals hold 9.70 electrons, and dxy + dx²−y² − (dxz + dyz)/2 − dz² is +0.04, with z along the axis of Vzz. These counts move charge from anions to cations, so they compare only between sites with like neighbours, and to about 0.03 electron. A positive imbalance makes Vzz more positive, but uneven p orbitals, which aren't counted, often outweigh it.", "The gradient at Au is less sure than the known error says. Those of linear gold(I) were 11 to 38% too small, and those of square-planar gold(III) up to 1.9 mm/s off, most of all where the measured one is near zero.", "At Sb1 and Sb2, a coarser mesh of k-points may change the gradient by up to a quarter, or by 0.04 × 10²¹ V/m² where it is small.", "The remaining notes are on the crystal's structure and ground state.", "Learned potentials relaxed some other structures of this formula and put them higher, and DFT didn't calculate them, so one may still be lower."]}, "run_times": {"this_property": ["r²SCAN+rVV10 single point with electric field gradients (8 atoms, 1,960 k-points): 45 s on 4 vCPUs (Intel Xeon).", "r²SCAN+rVV10 single point with electric field gradients on a coarser k-mesh as a check (8 atoms, 968 k-points): 61 s on 4 vCPUs (Intel Xeon).", "r²SCAN+rVV10 single point (8 atoms, 432 k-points): 37 s on 4 vCPUs (AMD EPYC).", "Together these used 9.5 vCPU-minutes."]}}